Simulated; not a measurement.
{"formula": "SrCaP2", "space_group": "P-62m", "property": "Pockels effect", "method": {"name": "r²SCAN perturbation theory for χ⁽²⁾, the Raman tensors and the Born charges, and r²SCAN+rVV10 finite displacements for the vibrations at Γ, in a clamped cell at 0 K and at low optical frequency", "program": "The DFT code, with our own scripts for combining those by Veithen, Gonze and Ghosez's formula", "known_error": "In our tests on three crystals whose gaps in r²SCAN are under 1.5 eV, CdSe's r was 0.9 times the measured one, GaAs's 1.4 times, and CuCl's had the wrong sign."}, "notes": ["r is in Voigt's notation, with x along a and z along c. Symmetry gives the entries that aren't listed, and all change sign in the inverted crystal.", "Each largest value is over all polarisations of the light and directions of the field. The field's sense, which isn't given, is the one that makes r positive, and its parts' signs follow that.", "A field E changes the refractive index n by −n³rE/2."], "caution": "The crystal's structure or ground state is in some doubt; see the notes after the results.", "values": {"largest_r_pm_per_V": 0.19, "largest_n3r_pm_per_V": 2.82, "largest_n3r_over_the_permittivity_along_the_field_pm_per_V": 0.29, "of_the_largest_r": {"light_polarised": "along a", "field": "along a", "electrons_part_pm_per_V": 0.38, "ions_part_pm_per_V": -0.19, "clamped_permittivity_along_the_field": 9.68, "vibrations_that_give_most": [{"frequency_cm-1": 250, "part_pm_per_V": -0.25, "kinetic_energy": "60% on P and 39% on Ca"}, {"frequency_cm-1": 124, "part_pm_per_V": -0.08, "kinetic_energy": "91% on Sr"}, {"frequency_cm-1": 231, "part_pm_per_V": 0.05, "kinetic_energy": "87% on P and 12% on Sr"}]}, "r_pm_per_V": {"r11": -0.19}, "electrons_parts_pm_per_V": {"r11": -0.38}, "ions_parts_pm_per_V": {"r11": 0.19}, "refractive_indices_for_light_polarised": {"across c": 2.439, "along c": 2.956}}, "structure": {"cell": {"a": 7.794, "c": 5.924}, "sites": [["Sr", "3f", 0.3618, 0, 0], ["Ca", "3g", 0.6927, 0, 0.5], ["P", "2e", 0, 0, 0.194], ["P", "4h", "1/3", "2/3", 0.3093]], "relaxed_in": "r²SCAN+rVV10", "starting_structure": "a calculated one, made by putting other elements into a structure from the Materials Project or the Crystallography Open Database and relaxing it with the learned potential PET-OMat"}, "ground_state": {"method": "r²SCAN+rVV10", "program": "dft", "energy_above_hull_meV_per_atom": 0, "magnetic_order": "none"}, "notes_on_the_results": {"notes": ["The electrons' response keeps r²SCAN's own gap, which is about 0.7 eV on its k-mesh, though a mesh can miss the band edges. The cell is clamped, as above its acoustic resonances, so the part that a piezoelectric strain adds is left out.", "The product n³r is largest for about the same light and field as r.", "The ratio of n³r to the clamped permittivity along the field is largest for about the same light and field as r.", "The remaining notes are on the crystal's structure and ground state.", "At its size, the gap in r²SCAN+rVV10 is typically 20 to 40% too narrow, by our tests, and can be under half the real one."]}, "run_times": {"this_property": ["r²SCAN DFPT Raman tensors and χ⁽²⁾ with their ground state (12 atoms, 36 k-points, 288-point k-mesh for the density and further k-points of its own for the field's response): 3.3 min on 16 vCPUs (AMD EPYC).", "r²SCAN+rVV10 finite-difference Γ-point phonons with their ground state (12 atoms, 96 k-points): 50 s on 16 vCPUs (AMD EPYC).", "r²SCAN DFPT permittivity and Born charges with their ground state (12 atoms, 96 k-points, further k-points of its own for the field's response): 45 s on 16 vCPUs (AMD EPYC).", "Together these used 78 vCPU-minutes."]}}